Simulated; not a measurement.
{"formula": "Li4Co3OF11", "space_group": "P1", "property": "refractive index and optical absorption", "method": {"name": "r²SCAN+U by independent particles, moved to HSE06's gap, without excitons, local fields, phonons or spin–orbit coupling", "program": "dft", "known_error": "We have no test on magnets, and in our tests on 54 other crystals with direct gaps over 1.2 eV, it missed the refractive index measured below the gap by 3% on average."}, "notes": ["In a magnet one shift for all transitions is crude, and those within an ion's own shell, which colour many such crystals, are missing.", "The onsets share the error of HSE06's gap. In our tests on 44 magnetic insulators of 3d metals, HSE06 missed the measured gap, mostly an edge of absorption, by 0.7 eV on average, and was usually too wide.", "Coordinates of k are in the reciprocal axes of the conventional cell.", "The remaining notes are on the crystal's structure and ground state.", "In our tests on five chlorides and bromides, the gap in r²SCAN with a U was up to 1.5 eV too narrow. We have tested no fluoride, whose gap may be several eV too narrow.", "r²SCAN+U can choose the wrong magnetic order, or give one to a crystal that really has none."], "caution": "The crystal's structure or ground state is in some doubt; see the notes after the results.", "values": {"refractive_index_at_long_wavelengths": 1.68, "electronic_permittivity": 2.83, "refractive_index_at_589_nm": 1.74, "refractive_index_at_589_nm_by_polarisation": {"at 16° from c": 1.64, "at 26° from b": 1.78, "at 45° from a": 1.79}, "birefringence_at_long_wavelengths": 0.119, "birefringence_at_589_nm": 0.153, "abbe_number": 14, "onset_of_direct_absorption_at_1_per_μm_eV": 3.36, "onset_above_band_gap_eV": 0.01, "onset_of_direct_absorption_at_10_per_μm_eV": 3.61, "direct_absorption_at_589_nm_per_μm": 0, "efficiency_of_an_ideal_solar_cell_0.5_μm_thick_by_direct_absorption_percent": 1.8}, "structure": {"cell": {"a": 5.585, "b": 5.829, "c": 6.222, "alpha": 99.89, "beta": 100.79, "gamma": 96.98}, "sites": [["Li", "1a", 0, 0, 0], ["Li", "1a", 0.1911, 0.2604, 0.5943], ["Li", "1a", 0.4741, 0.8108, 0.7776], ["Li", "1a", 0.7163, 0.2957, 0.8249], ["Co", "1a", 0.2835, 0.5203, 0.1035], ["Co", "1a", 0.566, 0.0396, 0.3096], ["Co", "1a", 0.8685, 0.6689, 0.4604], ["O", "1a", 0.5608, 0.7133, 0.3127], ["F", "1a", 0.0551, 0.2703, 0.8576], ["F", "1a", 0.1813, 0.6098, 0.5802], ["F", "1a", 0.272, 0.8374, 0.0252], ["F", "1a", 0.3021, 0.2453, 0.2494], ["F", "1a", 0.4574, 0.0644, 0.6012], ["F", "1a", 0.4859, 0.4808, 0.8968], ["F", "1a", 0.6883, 0.0845, 0.0483], ["F", "1a", 0.7433, 0.3468, 0.4766], ["F", "1a", 0.8067, 0.7714, 0.7498], ["F", "1a", 0.9471, 0.9925, 0.422], ["F", "1a", 0.977, 0.5585, 0.1742]], "relaxed_in": "r²SCAN+U (U = 2.3 eV on Co)", "starting_structure": "a calculated one from the Alexandria database"}, "ground_state": {"method": "r²SCAN+U", "program": "dft", "energy_above_hull_meV_per_atom": 78, "magnetic_order": "ferrimagnetic", "kind_of_order_is_decided_in_this_method": false}, "notes_on_the_results": {"notes": ["Every transition is moved up by 1.37 eV, which makes the least direct gap 3.36 eV, as in HSE06. That is also its band gap, to within 0.02 eV.", "The transition across r²SCAN+U's least direct gap, at a point near k = (0.23, 0.5, −0.43), is weak: its Kane energy 2|p|²/m is 0.05 eV, as a mean over polarisations. No transition at that point up to 3.0 eV higher has a mean Kane energy of 1 eV.", "Some polarisation reaches 1 per μm at 3.36 eV, and at 3.64 eV all of them do, a spread of 0.28 eV. The first polarisation lies at 37° from b and the last at 16° from c, 70° apart. In between, the strongest absorption falls back to 0.87 per μm, at 3.52 eV.", "Up to 10 eV, the mean ε₂, smoothed by 0.1 eV, has 5 peaks, of which the lowest in energy and the most prominent are 1.2 at 3.7 eV, 1.9 at 4.4 eV, 2.3 at 5.6 eV and 1.6 at 7.2 eV.", "The remaining notes are on the crystal's structure and ground state.", "The magnetic order is undecided, since the lowest states are too close to rank with confidence."]}, "run_times": {"this_property": ["HSE06 single point with band energies (19 atoms, 48 k-points, bands at 7 k-points, spin-polarised): 56 s on 16 vCPUs (AMD EPYC).", "r²SCAN+U single point with independent-particle optics (19 atoms, 240 k-points, 120-point k-mesh for the optics, 138 bands, k·p interpolation between the k-points, spin-polarised): 69 s on 16 vCPUs (AMD EPYC).", "r²SCAN+U single point with independent-particle optics (19 atoms, 240 k-points, 1 k-point for the optics, 41 empty bands, spin-polarised): 1.8 min on 16 vCPUs (AMD EPYC).", "Together these used 62 vCPU-minutes."]}}